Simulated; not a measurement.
{"formula": "BaBiNbO6", "space_group": "P-31c", "property": "Bader charges", "method": {"name": "r²SCAN, with Bader's analysis of the density", "program": "our DFT code", "known_error": "In our tests on over 100 crystals, our DFT code's and VASP's mean charges of an element differed by 0.01 e in the median, and by about 0.3 e at most, in perchlorates, where our DFT code's match a calculation with all the electrons."}, "notes": ["A Bader charge is not an oxidation state: in a salt it's usually smaller, and in an alloy it also counts how the atoms share the space.", "Our own script averages the atoms' charges, and gives any maximum of the density on a bond between two like atoms of a non-metal or metalloid to those atoms.", "The values leave out spin–orbit coupling.", "The remaining notes are on the crystal's structure and ground state.", "The gap in r²SCAN is typically 20 to 30% too narrow, by our tests."], "structure": {"cell": {"a": 5.521, "c": 11.337}, "sites": [["Ba", "2b", 0, 0, 0], ["Bi", "2c", "1/3", "2/3", 0.25], ["Nb", "2d", "2/3", "1/3", 0.25], ["O", "12i", 0.0138, 0.3982, 0.6489]], "relaxed_in": "r²SCAN", "starting_structure": "a calculated one from the Alexandria database"}, "values": {"mean_charges_e": {"Ba": 1.71, "Bi": 2.61, "Nb": 2.86, "O": -1.2}, "mean_basin_volumes_Å3": {"Ba": 26.4, "Bi": 12.9, "Nb": 9.1, "O": 16.8}}, "ground_state": {"method": "r²SCAN", "program": "our DFT code", "energy_above_hull_meV_per_atom": 62, "magnetic_order": "none"}, "run_times": {"this_property": ["Our DFT code, r²SCAN single point with Bader charges (18 atoms, 196 k-points): 24 s on 4 vCPUs (AMD EPYC)."]}}